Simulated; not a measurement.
{"what": "Modifying a surface, as before an etch: added H, on bare β-Si₃N₄(10-10)", "coverage": "18 H atoms in the cell, which is 13.6 per nm², or 3 for each (1×1) cell of the unreconstructed face", "series": "The coverage changes, through 2, 4, 6, 8, 12 and 18 in the cell.", "method": "Plane-wave PAW DFT in our DFT code, with a smooth cutoff centred on 570 eV, a Γ-centred 2×2 mesh, a dipole correction, and Gaussian smearing of 0.02 eV, extrapolated to zero. Slabs and gases were relaxed in r²SCAN+rVV10. RPBE, rev-vdW-DF2 and HSE06 are single points on the r²SCAN+rVV10 structures and lattice, and of those only rev-vdW-DF2 has dispersion. The cell keeps the untreated lattice, so a modified layer can be strained. Energies have no zero-point, thermal or spin–orbit terms, and none is a barrier. Each slab's energy had a search for lower electronic states, spin-polarised ones included (a lighter one in HSE06). Each gas is the lowest of a few shapes, in each functional's own lowest spin, which needn't be the measured ground state.", "starting_surface": "H₁₂N₄₈Si₃₆, over 132.4 Å². The slab was cut from the bulk crystal, with six planes of Si. Its lowest layers are held at the bulk's places, and their cut bonds are capped with H. Its top was annealed with the learned potential PET-MAD-S 1.6, and r²SCAN+rVV10 then chose among several forms. This is the cleaved face, on which half of the threefold Si atoms have sunk towards a fourth N. It has states in the gap.", "search": "Basin hopping with short anneals, on the learned potentials PET-MAD-XS and PET-MAD-S (1.6), which have no spin, tried 22,830 structures, with the added atoms on the surface, in its bonds and beneath it. From the lowest, 400 more were tried on another learned potential. In at least one round the lowest there didn't count, as part of its layer had come off or stood too high. The structure shown was missed by this coverage's own search, and taken from another calculation of the same atoms. The surface's own atoms could move, but none was added or lost. A structure didn't count if a molecule had come off (but for a hydride that hydrogen bonds hold), if two like added atoms had bonded, if one lay among the held atoms, or if it stood over 6 Å above the starting top. DFT calculated 21 of them and relaxed 7, with PET-MAD-S choosing the optimiser's steps. The lowest in this cell needn't be the real surface's form, nor one that it can reach.", "known_errors": "This surface's values haven't been checked against measurements. On elemental metals, r²SCAN+rVV10 overbound 14 measured adatoms by a mean 12% of their bonds (0.41 eV), and RPBE erred by 5%. Against nine measured enthalpies of reactions among main-group gases, the bare electronic energies were off by a mean 2% (0.16 eV) in r²SCAN+rVV10, 8% in RPBE, 5% in rev-vdW-DF2 and 2% in HSE06. Against four of tungsten's fluorides, which also lack spin–orbit coupling, r²SCAN+rVV10 overbound by a mean 7% (0.9 eV). Removal energies haven't been checked against measurements, and aren't etch rates. They can jump by several eV between coverages, with how well the hole heals. Of about 1,600 whose remaining atoms another calculation also reached, a fifth were over 10% lower with the rest in its lowest known form. RPBE's removal energies can be far below the others'. In one test each on Si, TiN and HfO₂, relaxing the slabs in RPBE at its own volume raised them by 1, 5 and 19% (up to 0.65 eV), which closed under a fifth of that difference. A second search, twice as hard and from another seed, ended over 0.05 eV a cell above or below the first in 3 of 78 plain overlayers, and in 33 of 76 rebuilt layers. Those 33 differed by a median 3% of the mean reaction energy (0.04 eV), and four by over 10%. On the same structures and one k-point, VASP differed from our DFT code by a mean 0.7% in both 173 reaction energies (0.01 eV) and 100 removal energies (0.03 eV). Lower structures can still have been missed. A rebuilt layer's shift of levels depends on the structure that its search ended in, which all the methods share. In 76 such layers a second search moved it by a mean 22% (0.24 eV) in r²SCAN+rVV10, and by up to 2 eV, with a change of sign. It moved 78 plain overlayers' shifts by a mean 4%, and seven of those by 0.05 to 0.5 eV.", "lowest_structure_in_r²SCAN+rVV10": "Back bonds broken in the cell: 6. Added atoms that lie beneath a neighbour, other than H on N, O or a halogen: 0. Atoms other than H, N, O, S and halogens that lie over 1.2 Å from the starting places that they best match: 2 Si (up to 1.8 Å; 1 lifted by over 1.5 Å, and at most 1.7). Formed, and still on the surface: 1 NH₃.", "reaction_energies_eV (negative is downhill)": [{"reaction": "1/2 H₂(g) → H(surface)", "mean_from_the_starting_surface": {"r²SCAN+rVV10": -0.94, "RPBE": -0.83, "rev-vdW-DF2": -0.88, "HSE06": -0.96}, "methods_on_its_sign": "they agree", "mean_from_12_to_18_in_the_cell": {"r²SCAN+rVV10": 0.29, "RPBE": 0.3, "rev-vdW-DF2": 0.28, "HSE06": 0.29}}, {"reaction": "H(g) → H(surface)", "mean_from_the_starting_surface": {"r²SCAN+rVV10": -3.28, "RPBE": -3.12, "rev-vdW-DF2": -3.31, "HSE06": -3.23}, "methods_on_its_sign": "they agree"}], "taking_off_an_atom": {"about": "The energy to take one atom of the surface into the gas, alone or with ligands from within 5 Å. PET-MAD-S ranked up to 12 unlike atoms that have enough within that reach, mostly with only their own and the nearest others, and DFT relaxed what the easiest of those left behind. That had no further search, so each value is an upper bound on its reaction's energy in this cell. A lone atom was taken from a modified site. Bonds and moves are net changes, since a like atom can drop into the hole. Only these products were tried.", "from_this_surface": [{"leaves_as": "NH₃(g)", "its_unpaired_electrons_in_r²SCAN+rVV10": 0, "energy_eV": {"r²SCAN+rVV10": 0.39, "RPBE": 0.07, "rev-vdW-DF2": 0.38, "HSE06": 0.21}, "methods_on_the_sign": "they agree", "its_ligands": "It had 3 of its 3 ligands already.", "atoms_tried": 12, "largest_move_of_the_rest_Å": 0.36}]}, "the_modified_layer": {"about": "All in r²SCAN+rVV10, as means over each group. For the surface's own atoms, two numbers are the values before and after the modification. Bonds are judged by distance. A back bond joins two of the starting surface's atoms, other than H and terminal groups, and counts as broken once it's 25% longer or another atom has gone into it. ICOHP (more negative for a stronger covalent bond, and not a bond energy) and the bond order ICOBI come from our DFT code's own, still provisional projection, and compare only between bonds of the same elements. Bader's charges are left out where their basins are in doubt. Löwdin's depend on the projection, and show only trends.", "added_atoms": [{"atoms": "9 H, bonded to 1 Si", "height_over_those_Å": 1.03, "Bader_charge_e": -0.72, "Löwdin_charge_e": -0.15, "H–Si": {"length_Å": 1.482, "ICOHP_eV": -6.24, "ICOBI": 0.84}}, {"atoms": "9 H, bonded to 1 N", "height_over_those_Å": 0.74, "Bader_charge_e": 0.39, "Löwdin_charge_e": 0.32, "H–N": {"length_Å": 1.014, "ICOHP_eV": -8.79, "ICOBI": 0.86}}], "lowest_and_highest_added_atom_over_the_starting_top_Å": [-2.02, 3.27], "mean_distance_to_the_nearest_like_added_atom_Å": {"H": 2.47}, "the_surface's_atoms": [{"atoms": "6 N, bonded to 1 H of the added atoms", "rise_Å": -0.03, "Bader_charge_e": [-2.3, -2.01], "change_of_Löwdin_charge_e": 0.02, "back_bonds_an_atom": {"before": 2.2, "kept": 2.0, "broken": 0.2}, "kept_back_bonds": {"to": "Si", "length_Å": [1.642, 1.712], "ICOHP_eV": [-10.08, -8.38], "ICOBI": [1.071, 0.807]}}, {"atoms": "1 lifted N, bonded to 3 H of the added atoms", "rise_Å": 2.61, "Bader_charge_e": [-2.28, -1.08], "change_of_Löwdin_charge_e": 0.21, "back_bonds_an_atom": {"before": 2.0, "kept": 0.0, "broken": 2.0}}, {"atoms": "7 Si, bonded to 1 H of the added atoms", "rise_Å": 0.49, "Bader_charge_e": [3.13, 3.12], "change_of_Löwdin_charge_e": -0.2, "back_bonds_an_atom": {"before": 3.6, "kept": 3.0, "broken": 0.6}, "kept_back_bonds": {"to": "N", "length_Å": [1.698, 1.736], "ICOHP_eV": [-8.71, -7.89], "ICOBI": [0.889, 0.809]}}, {"atoms": "1 lifted Si, bonded to 2 H of the added atoms", "rise_Å": 1.71, "Bader_charge_e": [3.11, 3.02], "change_of_Löwdin_charge_e": -0.42, "back_bonds_an_atom": {"before": 4.0, "kept": 2.0, "broken": 2.0}, "kept_back_bonds": {"to": "N", "length_Å": [1.694, 1.746], "ICOHP_eV": [-8.43, -7.59], "ICOBI": [0.834, 0.832]}}], "broken_back_bonds_in_the_cell": 6, "held_by_hydrogen_bonds_alone": {"NH₃": 1}}, "levels_eV": {"about": "The edges are the highest filled and lowest empty levels on the mesh, from the vacuum over the top face. The whole slab's are often states of its untreated back, so the upper half's take only levels with a third or more of their weight above about the starting slab's middle, and can jump by 1 eV or more as a level crosses that share. They are a thin slab's, which may be surface states, and aren't the bulk's ionisation energy or electron affinity.", "edges": {"r²SCAN+rVV10": {"before": {"whole_slab": [-5.14, -3.24], "upper_half": [-5.14, -3.24]}, "after": {"whole_slab": [-5.25, -0.51], "upper_half": [-5.25, -0.51]}}, "HSE06": {"before": {"whole_slab": [-5.7, -2.94], "upper_half": [-5.7, -2.94]}, "after": {"whole_slab": [-5.86, -0.65], "upper_half": [-5.86, -0.65]}}}, "rise_of_the_vacuum_level_over_the_held_atoms'_potential": {"r²SCAN+rVV10": -1.71, "RPBE": -1.58, "rev-vdW-DF2": -1.68, "HSE06": -1.77}}, "other_structures": {"others_that_r²SCAN+rVV10_relaxed_to_within_0.01_to_0.2_eV_a_cell": 1}, "structure": {"about": "Relaxed in r²SCAN+rVV10, in Cartesian Å, and without its 12 deepest atoms.", "cell": [[11.558, 0.0, 0.0], [-1.572, 11.451, 0.0], [0.0, 0.0, 26.0]], "added": ["H 8.30 8.40 11.65", "H 7.50 6.99 11.52", "H 7.10 8.24 10.56", "H 3.35 7.19 10.49", "H 5.58 5.24 10.46", "H 4.92 8.96 10.41", "H 1.21 9.07 10.35", "H 7.78 3.35 10.35", "H -0.96 11.02 10.33", "H 9.98 1.47 10.33", "H 1.76 3.30 9.27", "H 4.01 1.40 9.27", "H 4.75 10.90 9.25", "H 8.76 7.35 9.25", "H -0.72 5.48 9.19", "H 2.43 6.12 9.19", "H 7.16 9.32 8.35", "H 4.47 6.28 6.36"], "others": ["N 7.88 7.76 10.99", "Si 4.13 8.04 9.54", "Si 5.68 5.42 8.99", "Si 1.36 9.21 8.88", "Si 7.88 3.51 8.88", "Si 10.09 1.61 8.86", "Si -0.85 11.14 8.86", "N 5.25 7.06 8.63", "N 3.05 8.99 8.55", "N 7.31 5.09 8.47", "N 0.79 10.79 8.42", "N 9.52 3.18 8.41", "N 0.16 1.27 8.41", "N -0.30 5.29 8.30", "N 2.00 3.29 8.29", "N 4.20 1.41 8.28", "N 9.06 7.25 8.27", "N 4.91 10.93 8.25", "N 4.66 4.24 8.20", "N 2.39 6.06 8.17", "N 0.29 8.05 8.14", "N 6.85 2.32 8.14", "N 9.67 9.97 8.12", "N 9.06 0.45 8.11", "Si 5.21 2.66 7.68", "Si 3.01 4.52 7.68", "Si 8.02 10.30 7.67", "Si 10.18 8.38 7.67", "Si 0.78 6.46 7.67", "Si 7.43 0.76 7.65", "Si 8.16 6.12 7.34", "Si 3.88 9.92 7.33", "Si 3.25 0.36 7.32", "Si 10.38 4.20 7.31", "Si 1.04 2.28 7.31", "Si 5.37 7.29 6.91", "N 9.23 5.11 6.37", "N 2.73 10.81 6.37", "N -0.09 3.20 6.37", "N 4.84 8.84 6.36", "N 2.10 1.27 6.36", "N 6.98 6.92 6.36", "N 2.86 4.39 5.95", "N 5.07 2.51 5.95", "N 7.87 10.14 5.95", "N 0.70 6.32 5.95", "N 10.06 8.22 5.94", "N 7.25 0.60 5.94", "Si 6.14 1.52 5.00", "Si 6.75 11.06 5.00", "Si 3.95 3.42 5.00", "Si 8.94 9.15 5.00", "Si -0.43 7.24 5.00", "Si 1.76 5.33 5.00", "Si 2.61 10.73 4.63", "Si 4.80 8.82 4.63", "Si 2.00 1.19 4.63", "Si 6.99 6.91 4.63", "Si 9.18 5.00 4.63", "Si -0.19 3.10 4.63", "N 3.16 9.15 4.18", "N 5.35 7.24 4.18", "N 0.97 11.05 4.18", "N 7.54 5.33 4.18", "N 9.72 3.42 4.18", "N 0.35 1.51 4.18", "N 7.06 2.57 3.98", "N 9.25 0.66 3.98", "N 4.87 4.48 3.98", "N 9.86 10.21 3.98", "N 0.49 8.30 3.98", "N 2.68 6.39 3.98", "N 5.23 0.48 3.96", "N 5.85 10.02 3.96", "N 3.04 2.39 3.96", "N 8.04 8.11 3.96", "N 10.23 6.20 3.96", "N 0.86 4.29 3.96", "Si 8.68 2.23 3.48", "Si 10.87 0.32 3.48", "Si 6.49 4.13 3.48", "Si -0.07 9.86 3.48", "Si 2.12 7.95 3.48", "Si 4.31 6.04 3.48"]}, "second_search": {"method": "A random sample of series was searched again, twice as hard and from another seed, with the same DFT.", "lowest_structure_in_r²SCAN+rVV10": "Back bonds broken in the cell: 6. Added atoms that lie beneath a neighbour, other than H on N, O or a halogen: 0. Atoms other than H, N, O, S and halogens that lie over 1.2 Å from the starting places that they best match: 2 Si (up to 1.8 Å; 1 lifted by over 1.5 Å, and at most 1.7). Formed, and still on the surface: 1 NH₃.", "mean_energy_of 1/2 H₂(g) → H(surface), eV": {"r²SCAN+rVV10": -0.94, "RPBE": -0.83, "rev-vdW-DF2": -0.88}, "rise_of_the_vacuum_level_eV": {"r²SCAN+rVV10": -1.71, "RPBE": -1.58, "rev-vdW-DF2": -1.68}}, "run_times": ["r²SCAN+rVV10 relaxation of the starting surface in our DFT code, with other functionals' single points (96 atoms): 328 s on 16 vCPUs (AMD EPYC).", "r²SCAN+rVV10 relaxations of a gas in our DFT code, with other functionals' single points, 3 runs (1 to 4 atoms): 29 to 164 s each on 8 vCPUs (AMD EPYC).", "relaxations with the treatment undone, on the learned potential PET-MAD-S (1.6): 56 s on 16 vCPUs (AMD EPYC).", "HSE06 single points in our DFT code, from r²SCAN+rVV10's states (96 atoms): 635 s on 32 vCPUs (Intel Xeon).", "basin hopping on the learned potentials PET-MAD-XS and PET-MAD-S (1.6), 4 runs (114 atoms): 3,578 to 6,869 s each on 16 vCPUs (AMD EPYC).", "random changes to structures, with no calculation, 4 runs: 6 to 12 s each on 4 vCPUs (Intel Xeon).", "relaxations with a learned potential, and not DFT, 4 runs (114 atoms): 24 to 41 s each on one shared H100.", "r²SCAN+rVV10 relaxations of a coverage's candidates in our DFT code, with other functionals' single points, 3 runs (114 atoms): 640 to 3,002 s each on 16 vCPUs (AMD EPYC, Intel Xeon).", "r²SCAN+rVV10 relaxations of the surfaces that products leave behind, in our DFT code, with other functionals' single points (110 atoms): 355 s on 16 vCPUs (AMD EPYC).", "HSE06 single points in our DFT code, from r²SCAN+rVV10's states (114 atoms): 43 s on one H100."]}